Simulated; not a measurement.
{"formula": "Zn4BeS5", "space_group": "I-4m2", "property": "point defect", "of": {"defect": "Al on Be's site"}, "method": {"name": "HSE06 supercell at one k-point, with the atoms held where r²SCAN left them after a search in PBEsol, and corrected for its size", "program": "VASP 6.6.1, with our DFT code for the band gap and the permittivities, and pydefect 0.10.1 for the correction", "known_error": "Twenty donors' levels were 0.13 eV from measured ones on average, but the eight deeper than 0.1 eV were 0.3 off and the worst 1.2."}, "notes": ["Charges from +1 to −1 were calculated, in a supercell of 90 atoms whose images lie 11.2 Å apart. There, at one mean-value k-point, away from Γ, VASP relaxed ten defect structures with PBEsol, and then, with r²SCAN, the best at each charge that the defect held. A relaxation stops, often at its first step in the second functional, once it is predicted to gain under 4 meV more in the first or 8 meV in the second, and that gain is counted. One that runs out of steps may have up to 50 meV left. The size correction (after Kumagai and Oba) uses a static permittivity of 8.2 to 8.5 by axis.", "Only the nearest neighbours are listed, so longer bonds may be left out.", "The remaining notes are on the crystal's structure and ground state.", "The gap in r²SCAN is typically 20 to 30% too narrow, by our tests."], "caution": "Some of these results are doubtful; see the notes after them.", "values": {"host_band_gap_eV": 3.75, "stable_charges": [1, -1], "transition_levels": [{"charges": "+1/-1", "above_valence_band_eV": 3.55, "below_conduction_band_eV": 0.2}]}, "structure": {"cell": {"a": 3.726, "c": 26.625}, "sites": [["Zn", "4e", 0, 0, 0.1981], ["Zn", "4e", 0, 0, 0.4057], ["Be", "2a", 0, 0, 0], ["S", "2c", 0, 0.5, 0.25], ["S", "4f", 0, 0.5, 0.042], ["S", "4f", 0, 0.5, 0.6462]], "relaxed_in": "r²SCAN", "starting_structure": "a calculated one, made by putting other elements into a structure from the Materials Project or the Crystallography Open Database and relaxing it with the learned potential PET-OMat"}, "ground_state": {"method": "r²SCAN", "program": "our DFT code", "energy_above_hull_meV_per_atom": 22, "magnetic_order": "none"}, "notes_on_the_results": {"notes": ["VASP then ran HSE06 on four of the defect's structures and on the perfect cell, with the atoms held. Those are the states that were stable in r²SCAN or might become so, and the hybrid hasn't tested any other charge. The valence-band top is the perfect cell's highest level, moved by r²SCAN's step from its k-point to the true top, and the gap of 3.8 eV is HSE06's by our DFT code.", "As the Fermi level rises through the gap, the defect's charge goes from +1 to −1. (+1/−1) lies 3.55 eV above the valence-band top and 0.20 eV below the conduction-band bottom. It takes more than one electron at once (negative U), and there the charge 0 lies 0.13 eV higher.", "Counting from the valence-band top, the study from r²SCAN's energies, in the same gap, has (+1/−1) at 3.53 eV.", "At a charge of +1, it has 4 S at 2.27 Å, where Be had 4 S at 2.17 Å. At a charge of −1, it has 4 S at 2.32 to 2.64 Å and 2 Zn at 2.62 Å, where Be had 4 S at 2.17 Å, and lies 0.6 Å off the site.", "HSE06 often makes so wide a gap too narrow, by a few tenths of an eV or, in the widest, by over 2 eV, so levels may lie further from one edge or both than is given, and one just inside the true gap may be missed."]}, "run_times": {"this_property": ["Our DFT code, r²SCAN single point (10 atoms, 49 k-points): 4 s on 4 vCPUs (Intel Xeon 6975P-C).", "Our DFT code, HSE06 single point with band energies (10 atoms, 25 k-points, bands at 3 k-points): 27 s on 16 vCPUs (AMD EPYC).", "Our DFT code, r²SCAN single point with band energies (10 atoms, 144 k-points, bands at 4 k-points): 11 s on 4 vCPUs (AMD EPYC).", "Our DFT code, r²SCAN DFPT Γ-point phonons, permittivity and Born charges with their ground state (10 atoms, 49 k-points, further k-points of its own for the field's response): 24 s on 16 vCPUs (AMD EPYC).", "pydefect, finite-size charge corrections, 14 runs: 2 to 5 s each on 4 vCPUs, summing to 38 s.", "Its runs, timed or not, include those on the perfect crystal, and the semilocal search for the defect's structures."]}}